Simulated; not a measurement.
{"formula": "Rb2CdZn3F12", "space_group": "R-3m", "property": "magnetic ground state among collinear orders", "method": {"name": "r²SCAN", "program": "dft", "known_error": "On oxides and halides that come out as metals without a U in our tests, it told rightly whether a magnet has a net moment or is an antiferromagnet in 25 of 44, and gave moments to 32 of 38 that have no magnetic order. Its competing phases and elements may have used any of our builds. Put on one zero, their energies agreed within 0.13 meV per atom in nine of ten, but about one magnetic run in fifty ended in another state."}, "notes": ["The moments are spins alone, and a site's is that within a sphere whose radius is about 0.4 of its atom's shortest bond.", "A label such as F1 counts that element's sites, in the structure's order.", "Without a U, r²SCAN can turn an insulating oxide or halide with moments into a metal.", "r²SCAN can give a metal moments that are too large, or that the real one lacks, and can choose the wrong order."], "caution": "Some of these results are doubtful; see the notes after them.", "structure": {"cell": {"a": 7.389, "c": 17.641}, "sites": [["Rb", "6c", 0, 0, 0.3838], ["Cd", "3a", 0, 0, 0], ["Zn", "9d", 0.5, 0, 0.5], ["F", "18h", 0.1299, 0.8701, 0.174], ["F", "18h", 0.1535, 0.8465, 0.9422]], "relaxed_in": "r²SCAN", "starting_structure": "a calculated one from the Alexandria database"}, "values": {"magnetic_order": "ferromagnetic", "kind_of_order_is_decided_in_this_method": true, "net_moment_μB_per_formula_unit": 2.0, "magnetisation_T": 0.084, "site_moments_μB": {"Cd": 0.04, "Zn": 0.22, "F1": 0.12, "F2": 0.11}, "spin_polarisation_at_fermi_level_percent": -96, "whole_band_gap_of_the_insulating_spin_eV": 5.43, "list_of_orders": [{"order": "parallel spins", "energy_meV_per_magnetic_atom": 0}, {"order": "spins opposed in none of the Zn–Zn pairs at 3.69 Å and all at 6.26 Å", "energy_meV_per_magnetic_atom": 4.0}, {"order": "spins opposed in 1/3 of the Zn–Zn pairs at 3.69 Å and 1/3 at 6.26 Å (0.2 μB on only 2/3 of the Zn)", "energy_meV_per_magnetic_atom": 22}, {"order": "spins opposed in 2/3 of the Zn–Zn pairs at 3.69 Å and 1/3 at 6.26 Å (0.2 μB on only 1/3 of the Zn)", "energy_meV_per_magnetic_atom": 30}]}, "ground_state": {"method": "r²SCAN", "program": "dft", "energy_above_hull_meV_per_atom": 19}, "notes_on_the_results": {"notes": ["By their coarse meshes of k-points, the list's energies can be several meV off.", "The polarisation is averaged over about 0.1 eV, and is negative since it favours the minority spin.", "The pairs that F bridges at over 140° are Zn–F–Zn at 3.69 Å (143°).", "This is the lowest state found from seven collinear starts. The list's distances and energies, per Zn, are from rougher runs with fewer k-points, on the structure relaxed from parallel spins. With the full k-points, and relaxed only where that promised a gain, the best other state lies 4.8 meV per Zn higher. The list leaves out the state without moments, which lies at +37.", "The ground state's Fermi level lies about 0.6 eV below a gap of about 4.7 eV, with 2 holes between them for every 18 atoms. It is a half-metal, with its gap in the majority spin."]}}